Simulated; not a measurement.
{"step": "Al(C2H5)(acac)* → Al(acac)* + C2H5*", "abbreviations": {"acac": "acetylacetonate, C5H7O2"}, "face": "NiAl(100)", "about": "Part of a network of reactions for the thermal atomic layer deposition of NiAl on itself. The slab was cut from the crystal at rev-vdW-DF2's lattice (a = 2.881 Å), and is 8.6 Å thick, with its lowest 57% of atoms held and Al outermost. In rev-vdW-DF2 its surface energy is 26% above that of the lowest face that was tried, (110), at chemical potentials midway between those of the film's equilibria with its two neighbouring solids. In rev-vdW-DF2's tests of this slab with Cl, CO and an adatom, a finer k-mesh than the energies' moved an energy of adsorption by up to 0.02 eV (1.4%), a wider cell (where the site was the same) by 0.007 eV (0.4%), and more held layers by 0.03 eV (1.9%), where the percentages are of those energies' mean size.", "method": "Plane-wave PAW DFT in our DFT code. rev-vdW-DF2 made the structures and vibrations, from starts that learned potentials proposed, and r²SCAN+rVV10, optB88-vdW and RPBE are single points on those structures. optB88-vdW is close kin to rev-vdW-DF2, so their agreement shows little, and RPBE has no dispersion, so it binds large fragments too weakly. A star marks what is adsorbed. Each fragment is alone in its cell on a clean face, where a film that grows is crowded and rough. Energies are electronic, with no zero-point energy unless they say so. The slab is Al72Ni54, with its lowest 72 atoms held, in a cell of 1.49 nm² by 27.5 Å, with a dipole correction. Its k-mesh is 2×2 shifted for structures and 3×3 shifted for energies, which are extrapolated from a Gaussian smearing of 0.2 eV. Each energy had a search for lower electronic states. rev-vdW-DF2's also tested for a magnet, and the other methods have spin only where it found one. Wavenumbers are with the slab held still, so by the reduced mass the stretch of a bond to one of its atoms is too low, by up to about half where that atom is much the lighter. Reactants and products are each at their lowest found, and apart, from runs that aren't among those timed here. Atoms count as bonded within 1.22 times the sum of their covalent radii plus 0.1 Å, and hollows of different stacking aren't told apart.", "search": "The learned potential PET-MAD began 18 scans and 40 guesses with the bonds half made, and refined the lowest, which it also tried at 24 other places. Another learned potential climbed from 32 copies of the lowest tops. A second search began from a low pose of Al(C2H5)(acac)* that DFT had relaxed, and DFT also tried pulling that apart. DFT tried 4 of the lowest paths, and a lower one may exist. Moves between sites and conformers are taken to be faster than the step. One calculator jumped between all these structures, which is the likely cause of any warning on its trajectory's energy.", "known_errors": ["Against 15 barriers of small molecules on Ru, Rh, Ir and NiAl, derived from measurements (three are those of functionals that match molecular beams, one of them RPBE), the mean absolute error was 0.41 eV (46% of the mean size) in rev-vdW-DF2, 0.50 (55%) in r²SCAN+rVV10, 0.35 (39%) in optB88-vdW and 0.16 (18%) in RPBE. On average rev-vdW-DF2 put the 7 from the gas 0.56 eV (77%) too low, the 5 splittings on the surface 0.29 eV (31%) too low and the 3 recombinations 0.28 eV (22%) too high. In rev-vdW-DF2, 29 differences between them of over 0.2 eV (0.87 on average) were 58% off, and 86% had the right sign. So rev-vdW-DF2 missed our pass mark (0.2 eV and 25%, with differences under 50% off and 85% right in sign). RPBE met it. Trends between faces are barely tested. No measured case had a halogen, a precursor or a large ligand, or was on Mo or a silicide.", "In all 26 whole reactions that were checked against tabulated enthalpies (of metal halides, carbonyls and RuO₄), all four methods put the way from the gaseous precursor to the film too far uphill, by a mean 1.6 to 1.9 eV a molecule (47% to 57% of the mean size). Their spread doesn't show this error, and how it's shared among the steps is unknown.", "A random 162 steps were searched again on PET-MAD alone, about three times as hard and from another seed. In rev-vdW-DF2 its top was over 0.1 eV lower (about 14% of a typical barrier) in 24, and that much higher in 11. Only 10 of the lower ones were converged saddles that lead to the products, and those were at most 0.5 eV lower.", "As a test of the program alone, VASP made r²SCAN+rVV10 single points on the same structures for 1099 steps of smaller fragments without spin. Its barriers differed from our DFT code's by a mean 0.004 eV (0.6% of their mean size), and by at most 0.03."], "outcome": "On the lowest proposed path DFT found no saddle, and its start relaxed straight to the products. The top is no stationary point: DFT relaxed it with its reacting coordinates held where PET-MAD's path was highest, and with springs on any other bond within the adsorbate that was about to part.", "top_above_the_reactants_eV": {"r²SCAN+rVV10": 1.22, "optB88-vdW": 1.15, "RPBE": 1.3}, "reaction_energy_eV": {"rev-vdW-DF2": 0.44, "r²SCAN+rVV10": 0.59, "optB88-vdW": 0.54, "RPBE": 0.49, "range": "0.15 eV, 29% of their mean size (0.15 eV without RPBE)", "signs": "agree"}, "rates": {"about": "By transition-state theory, at kT/h over the highest in free energy of the top and the two sides, with no tunnelling, diffusion or count of equivalent paths. Where two fragments meet, a constant is per site, and is to be multiplied by both coverages. The adsorbate's atoms vibrate harmonically on a rigid slab, with imaginary modes and those under 50 cm⁻¹ raised to that, which understates the entropy of what is loosely bound.", "°C": [200, 300, 400], "forward": {"rev-vdW-DF2_zero_point_change_to_the_top_eV": -0.03, "rev-vdW-DF2_prefactor_over_the_top_at_300_°C_per_s": "5.6e+12", "log10_rate_constant_per_s": {"rev-vdW-DF2": [1.8, 3.7, 5.1], "r²SCAN+rVV10": [0.0, 2.3, 3.9], "optB88-vdW": [0.7, 2.9, 4.4], "RPBE": [-0.9, 1.5, 3.2], "range": [2.7, 2.2, 1.9], "range_without_RPBE": [1.8, 1.4, 1.2]}}, "backward": {"rev-vdW-DF2_zero_point_change_to_the_top_eV": -0.03, "rev-vdW-DF2_prefactor_over_the_top_at_300_°C_per_s": "1.4e+12", "log10_rate_constant_per_s": {"rev-vdW-DF2": [5.9, 7.0, 7.8], "r²SCAN+rVV10": [5.8, 6.9, 7.7], "optB88-vdW": [6.0, 7.1, 7.9], "RPBE": [3.8, 5.3, 6.3], "range": [2.2, 1.8, 1.6], "range_without_RPBE": [0.2, 0.2, 0.2]}}}, "in_rev-vdW-DF2": {"apart": {"Al(C2H5)(acac)*": "C to 1 Al (×2); O to 1 Al (×2)", "Al(acac)*": "Al to 4 Al; C to 1 Al; O to 1 Al (×2)", "C2H5*": "C to 1 Al"}, "along_the_path": {"top": {"eV_against_the_top_on_the_structures_mesh": 0.0, "parting_Al1–C2_Å": 3.71, "bonded": "Al to 2 Al; C to 2 Al; O to 1 Al (×2); C to 1 Al"}, "after": {"eV_against_the_top_on_the_structures_mesh": -0.35, "parting_Al1–C2_Å": 3.13, "bonded": "Al to 3 Al; C to 1 Al (×2); O to 1 Al (×2)"}}, "at_the_top": {"bonds_to_the_slab_Å": {"Al1–Al(s)": [2.87, 2.98], "C2–Al(s)": [2.17, 2.33], "O14–Al(s)": [1.89], "C17–Al(s)": [2.13], "O22–Al(s)": [1.86]}, "own_bonds_Å": {"C2–C5": 1.53, "C9–C13": 1.49, "Al1–O14": 2.0, "C13–O14": 1.4, "C13–C15": 1.37, "C15–C17": 1.47, "C17–C18": 1.52, "Al1–O22": 1.89, "C17–O22": 1.49}, "bader_charge_e": -2.56, "bader_charges_e": {"Al1": 0.93, "C2": -0.76, "C5": 0.03, "C9": 0.03, "C13": 0.35, "O14": -1.45, "C15": -0.1, "C17": -0.11, "C18": 0.03, "O22": -1.45}, "work_function_eV": {"clean": 4.24, "with_it": 3.69}, "largest_move_of_a_slab_atom_Å": 0.19, "wavenumbers_cm-1": "34 71 90 105 114 121 137 150 177 192 204 225 229 248 259 269 307 329 357 375 408 418 456 489 500 564 688 738 827 854 874 924 943 982 988 1003 1012 1048 1141 1165 1166 1198 1276 1325 1346 1355 1357 1404 1412 1421 1430 1434 1435 1561 2576 2894 2899 2903 2915 2944 2960 2971 2989 2996 3018 3054", "structure_Å": "Al1 0.00 0.00 2.29; C2 -1.09 -3.52 1.82; H3 -0.56 -2.52 1.88; H4 -2.10 -3.15 2.10; C5 -0.46 -4.37 2.93; H6 -0.91 -5.37 2.96; H7 0.62 -4.51 2.77; H8 -0.59 -3.90 3.92; C9 -3.94 -0.17 3.11; H10 -4.43 -0.93 2.48; H11 -4.70 0.53 3.48; H12 -3.49 -0.70 3.97; C13 -2.86 0.54 2.36; O14 -1.91 -0.33 1.79; C15 -2.63 1.89 2.42; H16 -3.40 2.47 2.94; C17 -1.47 2.66 1.95; C18 -1.03 3.70 2.98; H19 -0.71 3.22 3.93; H20 -0.19 4.29 2.60; H21 -1.86 4.39 3.20; O22 -0.30 1.77 1.70; Al(s) 0.03 1.57 -0.11; Al(s) 1.95 -0.54 0.10; Al(s) -0.03 -2.68 -0.07; Al(s) -1.88 -4.53 0.07; Al(s) -2.08 -0.56 -0.07; Al(s) -1.96 3.52 0.07"}}, "notes": ["Whatever has over nine atoms other than H is in a wider cell than the rest. Each energy is taken against its own cell's clean slab."], "run_times": ["a search for a fragment's poses with the learned potential PET-MAD (148 atoms): 1,345 s on 16 vCPUs (Intel Xeon).", "a search for a step's saddles with the learned potential PET-MAD, 2 runs (148 atoms): 2,131 to 3,184 s each on 16 vCPUs (Intel Xeon).", "rev-vdW-DF2 search for a saddle and its ends in our DFT code, with the learned potential PET-MAD choosing the steps, 4 runs (148 atoms): 1,063 to 5,944 s each on 16 vCPUs (AMD EPYC, Intel Xeon).", "rev-vdW-DF2 relaxation of a slab in our DFT code (126 atoms): 69 s on 16 vCPUs (Intel Xeon).", "rev-vdW-DF2 single point on a slab in our DFT code, with a search for lower electronic states, 3 runs (126 to 148 atoms): 41 to 931 s each on 16 vCPUs (AMD EPYC).", "r²SCAN+rVV10 single point on a slab in our DFT code, with a search for lower electronic states, 2 runs (126 to 148 atoms): 311 to 388 s each on 16 vCPUs (AMD EPYC, Intel Xeon).", "optB88-vdW single point on a slab in our DFT code, with a search for lower electronic states, 2 runs (126 to 148 atoms): 259 to 263 s each on 16 vCPUs (Intel Xeon).", "RPBE single point on a slab in our DFT code, with a search for lower electronic states, 2 runs (126 to 148 atoms): 97 to 196 s each on 16 vCPUs (Intel Xeon).", "searches for saddles and their ends with a learned potential, and not DFT (148 atoms): 25 s on one shared H100.", "rev-vdW-DF2 force constants of an adsorbate by finite differences in our DFT code, 4 runs (148 atoms): 951 to 1,479 s each on 16 vCPUs (AMD EPYC, Intel Xeon)."]}